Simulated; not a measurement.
{"formula": "Sr2NiSi", "space_group": "Amm2", "property": "electric field gradients and quadrupole couplings", "method": {"name": "r²SCAN", "program": "our DFT code", "known_error": "In our tests on 74 crystals, none a known magnet or with a U, 83 quadrupole couplings lay typically 10% from the measured ones, but small ones can be far off, and in four salts with nearly degenerate d orbitals Fe's Mössbauer splittings were mostly 1.6 to 3 times too large."}, "notes": ["The gradients are for atoms at rest. Vzz is the tensor's principal value of largest size. A coupling is the size of eQVzz/h, for the isotope's tabulated quadrupole moment Q (Stone, IAEA, INDC(NDS)-0833, 2021). A site's number counts its element's sites in the structure's order.", "The gradient at Ni is less sure than the known error says. In our repeats of gradients over 0.3 × 10²¹ V/m² that passed our other checks, our DFT code's and VASP's sizes differed by over a quarter at 17 of 48 sites of Ni and 12 of 44 of Ir, against 4% of all others.", "The gradients are those of the magnetic state, whose order, uneven filling of the orbitals or slight distortion can give a site a gradient or an asymmetry that the structure's symmetry forbids. Where it makes a site's atoms differ, the largest is given. An NQR line leaves out the hyperfine field of that order, which would split it."], "caution": "Some of these results are doubtful; see the notes after them.", "structure": {"cell": {"a": 4.356, "b": 4.935, "c": 10.107}, "sites": [["Sr", "2a", 0, 0, 0], ["Sr", "2b", 0.5, 0, 0.3016], ["Ni", "2a", 0, 0, 0.6767], ["Si", "2b", 0.5, 0, 0.6213]], "relaxed_in": "r²SCAN", "starting_structure": "a calculated one from the Alexandria database"}, "values": {"sites": {"Sr1": {"Vzz_1e21_V_per_m2": 3.78, "asymmetry": 0.93, "isotope": "87Sr", "quadrupole_coupling_size_MHz": 27.9, "highest_NQR_line_MHz": 4.31}, "Sr2": {"Vzz_1e21_V_per_m2": 5.21, "asymmetry": 0.53, "isotope": "87Sr", "quadrupole_coupling_size_MHz": 38.4, "highest_NQR_line_MHz": 6.25}, "Ni": {"Vzz_1e21_V_per_m2": -5.35, "asymmetry": 0.4, "Vzz_axis": "along a", "isotope": "61Ni", "quadrupole_coupling_size_MHz": 21.0, "highest_NQR_line_MHz": 10.8}, "Si": {"Vzz_1e21_V_per_m2": -4.85, "asymmetry": 0.17}}}, "ground_state": {"method": "r²SCAN", "program": "our DFT code", "energy_above_hull_meV_per_atom": 99, "magnetic_order": "antiferromagnetic", "kind_of_order_is_decided_in_this_method": false}, "notes_on_the_results": {"notes": ["By Löwdin's projections, Ni's d orbitals hold 8.93 electrons, and dxy + dx²−y² − (dxz + dyz)/2 − dz² is +0.18, with z along the axis of Vzz. These counts move charge from anions to cations, so they compare only between sites with like neighbours, and to about 0.03 electron. A positive imbalance makes Vzz more positive, but uneven p orbitals, which aren't counted, often outweigh it.", "At Sr1, Sr2 and Si, a coarser mesh of k-points may change the gradient by up to a quarter, or by 0.04 × 10²¹ V/m² where it is small.", "Where the asymmetry is near 1, Vzz's sign and axis say little.", "The remaining notes are on the crystal's structure and ground state.", "Another structure of this formula, one from Alexandria in space group R3m, lies 49 meV per atom below the crystal.", "The magnetic order is undecided, since the lowest states are too close to rank with confidence. Only some starts reach its moments, and DFT often gives such a metal moments that the real one lacks, so this one's may not be real."]}, "run_times": {"this_property": ["Our DFT code, r²SCAN single point with electric field gradients, 2 runs (8 atoms, spin-polarised): 2.9 min (900 k-points) and 5.0 min (1,800 k-points) on 16 vCPUs (Intel Xeon).", "Our DFT code, r²SCAN single point (8 atoms, 1,024 k-points, spin-polarised): 3.7 min on 16 vCPUs (Intel Xeon).", "Together these used 3.1 vCPU-hours."]}}